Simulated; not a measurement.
{"formula": "BaCuScSe3", "space_group": "Cmcm", "property": "surface energy and band edges", "of": {"face": "(1 0 0)", "termination": "BaCuScSe3, with BaCuScSe3 at 2.03 Å beneath it as cut"}, "method": {"name": "r²SCAN on a slab, with HSE06 for the band edges that are marked so", "program": "dft", "known_error": "In our tests on ten faces, ionisation energies were on average 0.4 eV off in HSE06 and 0.8 in r²SCAN, and up to 1.1 and 1.7 too low (MgO), and seven faces' affinities 0.3 and 0.4 eV off on average, and up to 0.9 and 1.2; the surface energy is untested."}, "notes": ["The cut breaks 8.4 Ba–Se (3.25 to 3.34 Å), 5.6 Sc–Se (2.77 Å) and 2.8 Cu–Se (2.45 Å) bonds per nm², besides 5.6 Cu–Sc (3.30 Å) contacts, for the two new faces together.", "The slab is bare and stoichiometric. A learned potential (PET-OMat) chose its cut and starting positions, from which r²SCAN relaxed it, with its middle held. A reconstruction may have been missed.", "The remaining notes are on the crystal's structure and ground state.", "r²SCAN puts Cu's and Ag's filled d levels too high, so such a compound's gap is typically 0.6 to 1.1 eV too narrow, and can close."], "values": {"surface_energy_J_per_m2": 0.7, "ionisation_energy_eV": 4.08, "electron_affinity_eV": 3.21, "ionisation_energy_hse06_eV": 4.48, "electron_affinity_hse06_eV": 3.03, "gap_at_face_eV": 0.87, "tensile_surface_stress_averaged_over_directions_N_per_m": 0.7, "outer_atoms_move_out_from_slab_middle_A": {"Sc": -0.5, "Se": {"least": -0.01, "greatest": 0.27}, "Ba": 0.07, "Cu": -0.32}}, "structure": {"cell": {"a": 4.061, "b": 13.928, "c": 10.247}, "sites": [["Ba", "4c", 0, 0.2525, 0.25], ["Cu", "4c", 0, 0.5329, 0.25], ["Sc", "4a", 0, 0, 0], ["Se", "4c", 0, 0.9345, 0.25], ["Se", "8f", 0, 0.3709, 0.5532]], "relaxed_in": "r²SCAN", "starting_structure": "a calculated one, made by putting other elements into a structure from the Materials Project or the Crystallography Open Database and relaxing it with the learned potential PET-OMat", "slab": {"atoms": 108, "thickness_A": 18.3, "surface_cell": {"a": 10.25, "b": 13.93, "gamma": 90.0}}}, "ground_state": {"method": "r²SCAN", "program": "dft", "energy_above_hull_meV_per_atom": 0, "magnetic_order": "none"}, "run_times": {"this_property": ["The learned potential PET-OMat, first guess at the structure, which DFT may not use (12 atoms): 10 s on 4 vCPUs (AMD EPYC).", "The learned potential PET-OMat, screening and relaxations of candidate slabs, 3 runs (at most 128 atoms): from 43 s (1 face) to 3.8 min (14 faces) on 16 vCPUs, summing to 5.3 min.", "r²SCAN relaxation in a fixed cell, 6 runs (cell with vacuum): from 49 s (48 atoms, 9 k-points, 5 steps) to 1.8 min (108 atoms, 6 k-points, 7 steps) on 16 vCPUs (AMD EPYC), summing to 8.0 min.", "r²SCAN single point, 9 runs: from 21 s (12 atoms, 153 k-points) to 83 s (108 atoms, 9 k-points, cell with vacuum) on 16 vCPUs, summing to 7.3 min.", "r²SCAN single point, 3 runs: from 25 s (12 atoms, 132 k-points) to 49 s (36 atoms, 4 k-points, cell with vacuum) on 4 vCPUs (AMD EPYC), summing to 1.8 min.", "r²SCAN single point with band energies, 3 runs (cell with vacuum): from 2.0 min (60 atoms, 14 k-points, bands at 21 k-points) to 3.1 min (108 atoms, 9 k-points, bands at 12 k-points) on 16 vCPUs (AMD EPYC), summing to 7.3 min.", "r²SCAN single point with band energies, 2 runs (12 atoms, bands at 1 k-point): 13 s (81 k-points) and 15 s (96 k-points) on 4 vCPUs (AMD EPYC).", "HSE06 single point with band energies (12 atoms, 81 k-points, bands at 1 k-point): 40 s on 16 vCPUs (Intel Xeon).", "HSE06 single point, 3 runs (4 k-points, cell with vacuum): from 97 s (36 atoms) to 8.1 min (72 atoms) on 16 vCPUs (AMD EPYC), summing to 12 min.", "Together these used 11 vCPU-hours.", "These runs were for 3 cuts of its faces together."]}}